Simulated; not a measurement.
{"formula": "RbK2LiH4", "space_group": "Cmcm", "property": "electric field gradients and quadrupole couplings", "method": {"name": "r²SCAN", "program": "dft", "known_error": "In our tests on 74 crystals, 83 quadrupole couplings of various elements lay typically 10% from the measured ones, and within 25% four times in five, though small ones can be far off."}, "notes": ["The gradients are for atoms at rest. Vzz is the tensor's principal value of largest size. A coupling is the size of eQVzz/h, for the isotope's tabulated quadrupole moment Q (Stone, IAEA, INDC(NDS)-0833, 2021). A site's number counts its element's sites in the structure's order.", "Our tests had no ²H.", "The remaining notes are on the crystal's structure and ground state.", "The gap in r²SCAN is typically 20 to 30% too narrow, by our tests."], "caution": "Some of these results are doubtful; see the notes after them.", "structure": {"cell": {"a": 3.847, "b": 12.995, "c": 13.207}, "sites": [["Rb", "4c", 0, 0.0993, 0.25], ["K", "8f", 0, 0.3651, 0.0459], ["Li", "4c", 0, 0.819, 0.25], ["H", "4a", 0, 0, 0], ["H", "4c", 0, 0.3992, 0.25], ["H", "8f", 0, 0.2635, 0.6349]], "relaxed_in": "r²SCAN", "starting_structure": "a calculated one from the Alexandria database"}, "values": {"sites": {"Rb": {"Vzz_1e21_V_per_m2": -2.02, "asymmetry": 0.73, "isotope": "87Rb", "quadrupole_coupling_size_MHz": 6.51, "highest_NQR_line_MHz": 3.54}, "K": {"Vzz_1e21_V_per_m2": -0.94, "asymmetry": 0.97, "isotope": "39K", "quadrupole_coupling_size_MHz": 1.36, "highest_NQR_line_MHz": 0.781}, "Li": {"Vzz_1e21_V_per_m2": -0.129, "asymmetry": 0.03, "Vzz_axis": "along c", "isotope": "7Li", "quadrupole_coupling_size_MHz": 0.125, "highest_NQR_line_MHz": 0.062}, "H1": {"Vzz_1e21_V_per_m2": -0.131, "asymmetry": 0.13, "isotope": "2H", "quadrupole_coupling_size_MHz": 0.0091, "highest_NQR_line_MHz": 0.0071}, "H2": {"Vzz_1e21_V_per_m2": -0.063, "asymmetry": 0.83, "isotope": "2H", "quadrupole_coupling_size_MHz": 0.0044, "highest_NQR_line_MHz": 0.0042}, "H3": {"Vzz_1e21_V_per_m2": 0.196, "asymmetry": 0.16, "isotope": "2H", "quadrupole_coupling_size_MHz": 0.014, "highest_NQR_line_MHz": 0.011}}}, "ground_state": {"method": "r²SCAN", "program": "dft", "energy_above_hull_meV_per_atom": 35, "magnetic_order": "none"}, "notes_on_the_results": {"notes": ["Where the asymmetry is near 1, Vzz's sign and axis say little."]}, "run_times": {"this_property": ["r²SCAN single point with electric field gradients (16 atoms, 180 k-points): 25 s on 4 vCPUs (Intel Xeon)."]}}